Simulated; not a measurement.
{"formula": "YSeI", "space_group": "Pmmn", "property": "band gap", "method": {"name": "HSE06, without phonons or spin–orbit coupling, but for the values that name the coupling", "program": "dft", "known_error": "In our tests on 150 semiconductors to which it gave 1 to 4 eV, HSE06 missed the measured gap by 0.3 eV on average, and was up to about 1 eV too narrow in ionic ones."}, "notes": ["The change that spin–orbit coupling makes to the gap is from HSE06 made self-consistent with it.", "In our tests on 16 gaps under 4 eV, HSE06 with the coupling was 0.2 eV narrower than measured on average, and it can be 1 eV narrower in an ionic crystal.", "Coordinates of k are in the reciprocal axes of the conventional cell."], "values": {"band_gap_eV": 3.06, "gap_type": "direct", "valence_top_at": "Γ", "conduction_bottom_at": "Γ", "least_direct_gap_eV": 3.06, "band_gap_with_spin_orbit_eV": 2.84, "least_direct_gap_with_spin_orbit_eV": 2.84}, "structure": {"origin_choice": 2, "cell": {"a": 4.224, "b": 5.634, "c": 8.855}, "sites": [["Y", "2a", 0.25, 0.25, 0.1267], ["Se", "2b", 0.25, 0.75, 0.0911], ["I", "2b", 0.25, 0.75, 0.628]], "relaxed_in": "r²SCAN+rVV10", "starting_structure": "a calculated one, made by putting other elements into a structure from the Materials Project or the Crystallography Open Database and relaxing it with the learned potential PET-OMat"}, "ground_state": {"method": "r²SCAN+rVV10", "program": "dft", "energy_above_hull_meV_per_atom": 0, "band_gap_eV": 2.54, "band_gap_with_spin_orbit_eV": 2.36, "magnetic_order": "none"}, "notes_on_the_results": {"notes": ["The valence bands are as high at a point near k = (0, 0.33, 0.5), to within 0.01 eV."]}, "run_times": {"this_property": ["HSE06 single point with band energies, 2 runs (6 atoms): 10 s (16 k-points, bands at 1 k-point) and 22 s (64 k-points, bands at 2 k-points) on 16 vCPUs (Intel Xeon).", "HSE06+SOC single point with band energies (6 atoms, 16 k-points, bands at 1 k-point): 40 s on 16 vCPUs (Intel Xeon).", "Together these used 19 vCPU-minutes."]}}